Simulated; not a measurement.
{"material": "Al0.75Sc0.25N with B on 8.33% of the cation sites, as a (0001) film at -2% biaxial strain", "series": ["Wurtzites with 4 B on cation sites, in a cell of 48 formula units, as a film at -2% strain: the host changes", "Al0.75Sc0.25N with 4 B on cation sites, in a cell of 48 formula units, as a film: the strain changes", "Al0.75Sc0.25N with 4 X on cation sites, in a cell of 48 formula units, as a film at -2% strain: the element X changes", "Al0.75Sc0.25N with n B on cation sites, in a cell of 48 formula units, as a film at -2% strain: the number n changes"], "method": "Plane-wave PAW DFT in our DFT code, with static nuclei, in a neutral periodic cell of 48 formula units, Al32Sc12B4N48. Structures were searched with the learned potential PET-MAD, which also proposed the steps, and relaxed on r²SCAN+rVV10's forces at the k-point (¼, ¼, ¼). Values in r²SCAN, PBEsol and LDA are each relaxed again in that functional, on its own lattice, and HSE06's are single points on the r²SCAN+rVV10 structures. Energies, gaps and charges are taken on four k-points that include Γ, after a search for lower electronic states, which also tries spin in the main method, and in the others if the gap is narrow. A gap is between the last filled and the first empty level there, a defect's included. The smooth cutoff is centred at 570 eV, or 510 eV in HSE06. The film is a bulk cell with no surfaces, whose plane is held at this strain from the same composition's stress-free wurtzite phase (positive is tensile). Its height is free. The cations are in one fixed quasi-random arrangement. Coordinations are Hoppe's effective ones, with their weighted bond lengths. The layered structure is the wurtzite's own cell, relaxed with each column's mean buckling held at zero, so it needn't be a minimum. Two cells' levels are lined up by the mean electrostatic potential at their N atoms. There is no vibrational, surface or interface energy.", "known_errors": ["The checks against measurements give mean differences, for r²SCAN+rVV10 unless another method is named. Our marks were set beforehand. A value's is in brackets, and changes between compositions or stresses have to be within 50% of their size, with 80% going the right way.", "The lattice constant a, against AlScN and GaScN films: 0.8% off on 13 values (mark 1%); the changes are 31% off; 9 of 9 go the right way. This met our marks.", "The ratio c/a, against AlScN, AlBN, GaScN and ZnMgO films: 0.9% off on 20 values (mark 1.5%); the changes are 33% off; 12 of 12 go the right way. This met our marks.", "The HSE06 gap, against AlScN, AlBN, AlYN and ZnMgO films: 12% off on 13 values (mark 10%); the changes are 39% off; 7 of 8 go the right way. This missed our marks.", "The dopant's share past which rock salt is lower than wurtzite, against where it first appears in films: 33% off on 4 values (mark 25%). This missed our marks. It's 49% against 35 to 40% in AlScN, 37% against 58% in ZnMgO, and 19% against 30% in AlCrN.", "Other dopants weren't checked, nor the effects of vacancies or strain.", "VASP's r²SCAN+rVV10 differs by 1% on 7 energies (of 339 meV per formula unit on average).", "In undoped crystals, on 33 energies (of 350 meV per formula unit on average), the differences from the RPA are 3% for r²SCAN+rVV10, 5% for r²SCAN, 9% for PBEsol, 6% for LDA and 4% for HSE06.", "A doped cell's stress-free phases are searched twice, the second time harder. So a lower form may remain.", "Another quasi-random arrangement of the dopants changed 36 energies between phases by 5% on average, and 27 meV per formula unit at most."], "energy_over_the_wurtzite_phase_meV_per_formula_unit": {"layered hexagonal (held flat)": {"r²SCAN+rVV10": 293.7, "r²SCAN": 298.7, "PBEsol": 261.3, "LDA": 262.5, "HSE06": 291.1, "methods_agree_on_the_sign": "yes"}}, "lowest_of_these": {"r²SCAN+rVV10": "wurtzite", "r²SCAN": "wurtzite", "PBEsol": "wurtzite", "LDA": "wurtzite", "HSE06": "wurtzite"}, "changes": {"from": "Al0.75Sc0.25N with B on 8.33% of the cation sites, as a (0001) film at 0% biaxial strain", "the layered hexagonal (held flat) phase's energy over the wurtzite phase's, in meV per formula unit": {"r²SCAN+rVV10": 86.6, "r²SCAN": 82.9, "PBEsol": 87.8, "LDA": 92.9, "HSE06": 83.6, "methods_agree_on_the_sign": "yes"}, "the wurtzite phase's gap, in eV": {"r²SCAN+rVV10": 0.2, "r²SCAN": 0.19, "PBEsol": 0.2, "LDA": 0.21, "HSE06": 0.18, "methods_agree_on_the_sign": "yes"}, "the wurtzite phase's last filled and first empty levels, in eV": {"HSE06": [-0.07, 0.12]}}, "phases": {"wurtzite": {"search": "PET-MAD relaxed 17 starts, of which 17 kept this phase, and r²SCAN+rVV10 refined 1.", "r²SCAN+rVV10": {"a_A": 3.142, "c_A": 5.051, "c_over_a": 1.608, "mean_u": 0.3772, "least_and_most_buckling_of_a_column_A": [0.39, 0.93], "volume_per_cation_site_A3": 21.59, "by_element": {"Al": {"coordination": 4.0, "bond_A": 1.883, "bader_charge_e": 2.5}, "B": {"coordination": 2.9, "bond_A": 1.503, "bader_charge_e": 2.26}, "Sc": {"coordination": 3.9, "bond_A": 2.055, "bader_charge_e": 1.87}, "N": {"coordination": 3.2, "bond_A": 1.822, "bader_charge_e": -2.32}}, "mean_stress_in_the_plane_GPa": -6.9}, "r²SCAN": {"a_A": 3.146, "c_A": 5.061}, "PBEsol": {"a_A": 3.147, "c_A": 5.05}, "LDA": {"a_A": 3.123, "c_A": 5.005}, "gap_eV": {"r²SCAN+rVV10": 2.75, "r²SCAN": 2.76, "PBEsol": 2.38, "LDA": 2.36, "HSE06": 3.56}}, "layered hexagonal (held flat)": {"r²SCAN+rVV10": {"a_A": 3.142, "c_A": 4.689, "c_over_a": 1.492, "mean_u": 0.5, "least_and_most_buckling_of_a_column_A": [0.0, 0.0], "volume_per_cation_site_A3": 20.04, "by_element": {"Al": {"coordination": 3.4, "bond_A": 1.822, "bader_charge_e": 2.51}, "B": {"coordination": 2.9, "bond_A": 1.48, "bader_charge_e": 2.28}, "Sc": {"coordination": 4.0, "bond_A": 2.031, "bader_charge_e": 1.86}, "N": {"coordination": 2.9, "bond_A": 1.776, "bader_charge_e": -2.33}}, "mean_stress_in_the_plane_GPa": -26.7}, "r²SCAN": {"a_A": 3.146, "c_A": 4.721}, "PBEsol": {"a_A": 3.147, "c_A": 4.651}, "LDA": {"a_A": 3.123, "c_A": 4.591}, "gap_eV": {"r²SCAN+rVV10": 2.42, "r²SCAN": 2.5, "PBEsol": 1.93, "LDA": 1.85, "HSE06": 3.23}, "last_filled_and_first_empty_levels'_shifts_from_the_wurtzite_phase_eV": {"HSE06": [0.09, -0.24]}}}, "r²SCAN+rVV10_structure_of_the_wurtzite_phase": {"cell_A": [[9.425, 0.0, 0.0], [0.0, 10.883, 0.0], [0.0, 0.0, 10.102]], "fractional_positions": {"Al": "0.9997 0.9973 0.0001; 0.1676 0.2476 0.9986; 0.0004 0.1666 0.2469; 0.1589 0.4111 0.2407; 0.9931 0.0055 0.5046; 0.1547 0.2608 0.5021; 0.0022 0.1745 0.7527; 0.0048 0.4869 0.9716; 0.1557 0.9211 0.2623; 0.9843 0.4997 0.4944; 0.1520 0.7518 0.5002; 0.9795 0.6537 0.7417; 0.1561 0.9130 0.7487; 0.3307 0.1717 0.2605; 0.5006 0.4100 0.2475; 0.5120 0.2517 0.4927; 0.3289 0.4976 0.0020; 0.4920 0.7485 0.9999; 0.5040 0.9191 0.2605; 0.5059 0.7497 0.5099; 0.5043 0.9164 0.7480; 0.8456 0.2490 0.9869; 0.6745 0.1613 0.2551; 0.6737 0.0001 0.5046; 0.8359 0.2579 0.4970; 0.6845 0.1714 0.7410; 0.8366 0.7362 0.0019; 0.8396 0.9198 0.2558; 0.6691 0.5032 0.4977; 0.8264 0.7523 0.5002; 0.6665 0.6671 0.7531; 0.8386 0.9142 0.7495", "B": "0.2013 0.3902 0.7663; 0.9959 0.7103 0.2745; 0.8840 0.3953 0.7518; 0.6166 0.5289 0.0186", "Sc": "0.1406 0.7414 0.0099; 0.3311 0.9980 0.0069; 0.5154 0.2610 0.0053; 0.3318 0.9988 0.4896; 0.3374 0.1668 0.7382; 0.5141 0.4167 0.7527; 0.3231 0.6643 0.2550; 0.3268 0.4883 0.4984; 0.3223 0.6621 0.7439; 0.6750 0.9974 0.9943; 0.8373 0.4211 0.2262; 0.6689 0.6728 0.2400", "N": "0.9997 0.0023 0.1896; 0.1677 0.2442 0.1873; 0.9988 0.1685 0.4384; 0.1421 0.4166 0.4267; 0.9983 0.0087 0.6917; 0.1571 0.2731 0.6953; 0.0080 0.1595 0.9391; 0.1809 0.4061 0.9160; 0.0163 0.4881 0.1532; 0.1342 0.7531 0.2212; 0.9891 0.6712 0.4212; 0.1458 0.9148 0.4454; 0.9630 0.4932 0.6793; 0.1377 0.7492 0.6863; 0.9802 0.6494 0.9240; 0.1560 0.9147 0.9358; 0.3301 0.0005 0.2237; 0.5046 0.2409 0.2075; 0.3290 0.1880 0.4508; 0.5148 0.4141 0.4305; 0.3293 0.9838 0.6955; 0.5217 0.2419 0.6770; 0.3364 0.1750 0.9426; 0.5127 0.4484 0.9556; 0.3316 0.4823 0.1907; 0.4900 0.7648 0.1847; 0.3294 0.6761 0.4639; 0.5176 0.9108 0.4451; 0.3041 0.4729 0.7028; 0.5082 0.7552 0.6956; 0.3278 0.6624 0.9554; 0.5013 0.9053 0.9331; 0.6702 0.9954 0.2013; 0.8336 0.2370 0.1766; 0.6761 0.1639 0.4421; 0.8259 0.4182 0.4311; 0.6745 0.0018 0.6948; 0.8464 0.2659 0.6850; 0.6834 0.1730 0.9252; 0.8659 0.3945 0.8954; 0.6477 0.4996 0.1583; 0.8660 0.7514 0.1966; 0.6648 0.6690 0.4398; 0.8350 0.9176 0.4433; 0.6492 0.5213 0.6735; 0.8265 0.7525 0.6877; 0.6599 0.6536 0.9598; 0.8478 0.8992 0.9379"}}, "run_times": ["one phase's search with PET-MAD, and its r²SCAN+rVV10 relaxations in our DFT code, 2 runs (96 atoms): 271 to 345 s each on 8 vCPUs (AMD EPYC).", "one phase's r²SCAN+rVV10 relaxations in our DFT code as a clamped film, with starts and steps from PET-MAD (96 atoms): 162 s on 8 vCPUs (Intel Xeon).", "one route's r²SCAN+rVV10 relaxations and elastic bands in our DFT code, with starts and steps from PET-MAD (96 atoms): 2,177 s on 8 vCPUs (Intel Xeon).", "r²SCAN+rVV10 single points in our DFT code, with a search for lower electronic states and Bader charges (96 atoms): 1,086 s on 8 vCPUs (Intel Xeon).", "the phases, bands and saddle relaxed again in r²SCAN, in our DFT code, with steps from PET-MAD (96 atoms): 515 s on 8 vCPUs (Intel Xeon).", "r²SCAN single points in our DFT code, with a search for lower electronic states (96 atoms): 340 s on 8 vCPUs (Intel Xeon).", "the phases, bands and saddle relaxed again in PBEsol, in our DFT code, with steps from PET-MAD (96 atoms): 1,341 s on 8 vCPUs (Intel Xeon).", "PBEsol single points in our DFT code, with a search for lower electronic states (96 atoms): 76 s on 8 vCPUs (Intel Xeon).", "the phases, bands and saddle relaxed again in LDA, in our DFT code, with steps from PET-MAD (96 atoms): 470 s on 8 vCPUs (Intel Xeon).", "LDA single points in our DFT code, with a search for lower electronic states (96 atoms): 76 s on 8 vCPUs (AMD EPYC).", "HSE06 single points in our DFT code, with a search for lower electronic states (96 atoms): 25 s on one H100."]}